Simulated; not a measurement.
{"formula": "Pb2CuCl6", "space_group": "P2_1/c", "property": "magnetic ordering temperature, exchange couplings and magnons", "method": {"name": "r²SCAN+U+rVV10 (U = 3 eV on Cu) fit to collinear orders' energies, with a classical Monte Carlo", "program": "The DFT code and UppASD 6.0.2", "known_error": "Our tests had too few crystals with such spins to give its error."}, "notes": ["These values belong to the calculated collinear order, which may well not be the real one, and another order would have others.", "The couplings are from the energies of collinear orders, with the relaxed crystal held. 15 runs were made, in cells of up to 36 atoms. The k-meshes have 12 to 24 points.", "Without a U, this fit gave KCuF₃ five times its measured temperature, so with spins on Cu its temperatures may be far too high.", "The Curie–Weiss temperature is much rougher than an ordering temperature, and can have the wrong sign where couplings compete.", "A coupling's neighbours are the number of such pairs that an atom of its first site has, on average.", "With the same couplings, quantum spins S would have mean-field and Curie–Weiss temperatures (S + 1)/S times as large as these classical ones.", "With a U the couplings and magnons may still be too strong. Classical spins order too low, which can hide that in the temperature.", "The values leave out spin–orbit coupling.", "The remaining notes are on the crystal's structure and ground state.", "In our tests on five chlorides and bromides, the gap in r²SCAN with a U was up to 1.5 eV too narrow.", "r²SCAN+U+rVV10 can choose the wrong magnetic order, or give one to a crystal that really has none.", "Where Cu is beyond divalent, the gap and the moments can be false: r²SCAN with a U gave both to LaCuO₃, whose films are paramagnetic metals (Wang et al., arXiv:2504.07369, 2025)."], "caution": "The crystal's structure or ground state is in some doubt; see the notes after the results.", "values": {"curie_temperature_K": 0.84, "mean_field_temperature_K": 1.2, "curie_weiss_temperature_K": 1.2, "model_keeps_the_order": true, "magnon_bandwidth_meV": 1.5, "spin_wave_stiffness_meV_Å2": 3.5, "exchange_stiffness_pJ_per_m": 0.01, "mean_spins_with_what_they_induce_μB": {"Cu": 1.0}, "chief_couplings": [{"pair": "Cu–Cu", "distance_Å": 6.69, "neighbours": 4, "J_meV": 0.06}, {"pair": "Cu–Cu", "distance_Å": 6.79, "neighbours": 4, "J_meV": 0.03}, {"pair": "Cu–Cu", "distance_Å": 9.07, "neighbours": 2, "J_meV": -0.03}]}, "structure": {"cell": {"a": 6.26, "b": 7.762, "c": 10.894, "beta": 123.62}, "sites": [["Pb", "4e", 0.2705, 0.1074, 0.7312], ["Cu", "2a", 0, 0, 0], ["Cl", "4e", 0.1379, 0.0234, 0.2426], ["Cl", "4e", 0.2213, 0.678, 0.052], ["Cl", "4e", 0.361, 0.1526, 0.0485]], "relaxed_in": "r²SCAN+U+rVV10 (U = 3 eV on Cu)", "starting_structure": "a calculated one from the Alexandria database"}, "ground_state": {"method": "r²SCAN+U+rVV10", "program": "dft", "energy_above_hull_meV_per_atom": 12, "magnetic_order": "ferromagnetic", "kind_of_order_is_decided_in_this_method": false}, "notes_on_the_results": {"notes": ["They are fitted to E = −Σ J e·e over pairs of unit vectors, so a positive J favours parallel spins. There are 5 couplings, out to 9.1 Å, which take in those of longer bonds. Of the couplings, 2 are too small to tell from none, and taken as none. The fit misses the energies by 0.01 meV per spin, where those energies span 0.39 meV per spin.", "All of one atom's couplings add up to: Cu +0.31 meV.", "In the model this order is stable against every small turn, so no spiral, canting or other order lies lower.", "The magnons are from linear spin-wave theory without anisotropy. Their stiffness is the geometric mean of three principal values that run from 1.7 to 5.6 meV Å².", "The remaining notes are on the crystal's structure and ground state.", "The magnetic order is undecided, since the lowest states are too close to rank with confidence.", "The gap depends on the order: in r²SCAN+U+rVV10 and on the same k-points, another state, with opposed spins and no net moment, has a gap that is 0.06 eV wider."]}, "run_times": {"this_property": ["r²SCAN+U+rVV10 single point, 15 runs (spin-polarised): from 12 s (18 atoms, 24 k-points) to 31 s (36 atoms, 12 k-points) on 16 vCPUs, summing to 5.2 min.", "UppASD, classical Heisenberg Monte Carlo temperature scan with the model's ground state and spin waves (2 spins and 10 couplings per cell, supercells of some thousands of spins): 28 s on 16 vCPUs (AMD EPYC).", "Together these used 91 vCPU-minutes."]}}